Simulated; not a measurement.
{"formula": "Ca4AsNSe", "space_group": "I4mm", "property": "effective masses", "method": {"name": "r²SCAN without spin–orbit coupling or phonons, as the bare bands' conductivity masses, averaged over each edge's carriers at 300 K", "program": "The DFT code and BoltzTraP2 26.3.1", "known_error": "In our tests against HSE06 with spin–orbit coupling, r²SCAN's mean masses were 8% off for the electrons of 12 semiconductors and 13% off for the holes of nine, which were mostly too light."}, "notes": ["A carrier's mass is the harmonic mean over directions.", "The distance to the next band is the least at one k-point, among the states within 0.1 eV of the edge.", "Spin–orbit coupling splits a degenerate valence top, and can make the holes' density-of-states mass lighter.", "Coordinates of k are in the reciprocal axes of the conventional cell.", "The remaining notes are on the crystal's structure and ground state.", "The gap in r²SCAN is typically 20 to 30% too narrow, by our tests."], "structure": {"cell": {"a": 4.637, "c": 15.121}, "sites": [["Ca", "2a", 0, 0, 0], ["Ca", "2a", 0, 0, 0.3279], ["Ca", "4b", 0, 0.5, 0.1597], ["As", "2a", 0, 0, 0.5237], ["N", "2a", 0, 0, 0.1725], ["Se", "2a", 0, 0, 0.8047]], "relaxed_in": "r²SCAN", "starting_structure": "a calculated one from the Alexandria database"}, "values": {"electron_mass_mₑ": 0.42, "electron_masses_by_direction_mₑ": {"in the ab plane": 0.32, "along c": 1.1}, "electron_density_of_states_mass_mₑ": 0.47, "effective_density_of_conduction_states_at_300_K_per_cm3": 8e+18, "conduction_bottom_at": "zone-boundary point k = (0, 0, 1)", "distance_to_the_next_conduction_band_eV": 0.57, "hole_mass_mₑ": 0.67, "hole_masses_by_direction_mₑ": {"in the ab plane": 0.56, "along c": 1.1}, "hole_density_of_states_mass_mₑ": 1.0, "effective_density_of_valence_states_at_300_K_per_cm3": 2.7e+19, "valence_top_at": "Γ", "distance_to_the_next_valence_band_eV": 0.0}, "ground_state": {"method": "r²SCAN", "program": "dft", "energy_above_hull_meV_per_atom": 34, "magnetic_order": "none"}, "notes_on_the_results": {"notes": ["Two bands meet at the valence top."]}, "run_times": {"this_property": ["r²SCAN single point with band energies, 4 runs (7 atoms, 75 k-points): from 11 s (bands at 48 k-points) to 28 s (bands at 102 k-points) on 4 vCPUs (AMD EPYC), summing to 77 s.", "r²SCAN single point with band energies, 2 runs (7 atoms, 75 k-points, bands at 320 k-points): 8 to 12 s each on 16 vCPUs (AMD EPYC).", "BoltzTraP2, band interpolation and Boltzmann transport (7 atoms, 4 bands, 264 irreducible k-points): 12 s on 4 vCPUs (AMD EPYC).", "Together these used 11 vCPU-minutes."]}}